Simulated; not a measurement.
{"formula": "GdCuAs2", "space_group": "P4/nmm", "property": "phonon-limited electrical resistivity", "method": {"name": "Harmonic phonons and their coupling to each spin's electrons by linear response in PBEsol, without spin–orbit coupling, and then the Boltzmann equation with the spins held in the ground state's order, whose result our own script scales to the converged plasma energies", "program": "dft", "known_error": "It leaves out magnons and disorder of the spins, and in our tests it gave 0.24 to 0.79 times the measured resistivities of seven magnets that are ordered at 300 K, and Fe's current a polarisation of 21%, against 77% measured in a film (arXiv:2412.20531), but no crystal in those tests has f electrons among its bands."}, "notes": ["The mesh of phonons stands for a supercell 12 Å wide.", "The resistivity that is given without an axis is the inverse of the conductivity's mean over directions, any mean free path is a mean too, and each plasma energy a root mean square.", "Magnons and disorder of the spins are left out. They add to the resistivity and mix the two spins' currents, the more so the nearer the ordering temperature is, which isn't calculated here. PBEsol treats the f electrons of Gd as ordinary band electrons, which is wrong where they are nearly localised.", "A magnet's phonons are interpolated plainly, with no correction from the mesh for the Fermi surface, which can put λ a fifth or more off.", "These numbers are for spins that are held in order, which can itself make directions differ. If the real crystal orders only below 300 K, or not at all, then at 300 K its current isn't polarised, and any disordered moments may scatter more than the phonons do.", "It's in PBEsol since we don't run r²SCAN's linear response on magnets.", "The remaining notes are on the crystal's structure and ground state.", "r²SCAN can choose the wrong magnetic order in a metal."], "caution": "Some of these results are doubtful; see the notes after them.", "structure": {"origin_choice": 2, "cell": {"a": 3.904, "c": 9.984}, "sites": [["Gd", "2c", 0.25, 0.25, 0.2632], ["Cu", "2a", 0.75, 0.25, 0], ["As", "2b", 0.75, 0.25, 0.5], ["As", "2c", 0.25, 0.25, 0.8455]], "relaxed_in": "r²SCAN", "starting_structure": "a calculated one from the Materials Project"}, "values": {"resistivity_300K_microohm_cm": 24, "resistivity_by_axis_300K_microohm_cm": {"a": 16, "c": 370}, "current_weighted_mean_free_path_300K_nm": 9.1, "size_of_the_currents_spin_polarisation_percent": 0, "carriers_by_spin": {"each": {"plasma_energy_eV": 3.4, "states_at_fermi_level_per_eV_per_atom": 0.12, "electron_phonon_coupling_lambda": 0.34, "transport_electron_phonon_coupling": 0.65}}}, "measured": ["The measured Néel temperature of its Gd atoms is about 10.6 K, by resonant x-ray scattering, on a single crystal (quoted by Kim et al., arXiv:2608.19465, 2026)."], "ground_state": {"method": "r²SCAN", "program": "dft", "energy_above_hull_meV_per_atom": 0, "magnetic_order": "antiferromagnetic"}, "notes_on_the_results": {"notes": ["The values aren't for the structure given, but for the one to which it relaxes again in PBEsol, where its volume is 3.7% smaller. The moments within its atoms' spheres are 2% below the ground state's.", "The two spins conduct alike along every direction, so the current isn't polarised.", "Any mean free path isn't scaled to the converged plasma energies, and its convergence wasn't checked. With an eighth of the points on the mesh for the Fermi surface, the resistivity differs by up to 15%. For any spin that carries much of the current, the full mesh's density of states is within 3% of the converged one. The phonons' own mesh wasn't refined. The phonons were calculated directly at none of the wavevectors that would double the magnetic cell, so an instability there could be missed."]}, "run_times": {"this_property": ["PBEsol single point (16 atoms, 32 k-points, spin-polarised): 11 s on 4 vCPUs (AMD EPYC).", "PBEsol single point (16 atoms, 324 k-points, spin-polarised): 20 s on 16 vCPUs (AMD EPYC).", "PBEsol relaxation (16 atoms, 128 k-points, spin-polarised, 6 steps): 13 s on 16 vCPUs (AMD EPYC).", "PBEsol DFPT electron–phonon coupling with its ground state and Boltzmann resistivity (16 atoms, 243 k-points, 9-point q-mesh, 4,608-point fine k- and q-mesh, spin-polarised): 4.1 h on 60 vCPUs (Intel Xeon).", "Together these used 249 vCPU-hours."]}}